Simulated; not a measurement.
{"formula": "KNa2P3O6N3H3·2H2O", "space_group": "P-1", "property": "spin–orbit splittings at the band edges", "method": {"name": "r²SCAN with spin–orbit coupling", "program": "dft", "known_error": "In our tests on 11 semiconductors with no atom heavier than tellurium, r²SCAN's split-off energies were typically 5% under the measured ones (in Carrier and Wei, arXiv:cond-mat/0403409), while its gaps are usually too narrow, and its spin splittings have had only one test against measurement (Sakano et al., arXiv:1205.3005)."}, "notes": ["The bands, and so the gap, were made self-consistent with spin–orbit coupling, with no atom moved.", "The crystal has an inversion, which with time reversal keeps every level twofold, so no band's spins are split.", "Coordinates of k are in the reciprocal axes of the conventional cell.", "The remaining notes are on the crystal's structure and ground state.", "The gap in r²SCAN is typically 20 to 30% too narrow, by our tests."], "structure": {"cell": {"a": 7.904, "b": 7.984, "c": 8.479, "alpha": 76.31, "beta": 83.3, "gamma": 77.03}, "sites": [["K", "2i", 0.1199, 0.214, 0.4502], ["Na", "2i", 0.3508, 0.3477, 0.0055], ["Na", "2i", 0.4277, 0.4863, 0.3342], ["P", "2i", 0.0518, 0.6643, 0.151], ["P", "2i", 0.2493, 0.7904, 0.8449], ["P", "2i", 0.2883, 0.9111, 0.1398], ["O", "2i", 0.1399, 0.3226, 0.8024], ["O", "2i", 0.1781, 0.4961, 0.2089], ["O", "2i", 0.1968, 0.8813, 0.6748], ["O", "2i", 0.2605, 0.0892, 0.1794], ["O", "2i", 0.269, 0.5568, 0.5647], ["O", "2i", 0.4004, 0.6371, 0.8659], ["O", "2i", 0.4446, 0.7722, 0.1964], ["O", "2i", 0.4531, 0.1959, 0.5109], ["N", "2i", 0.0737, 0.7194, 0.9468], ["N", "2i", 0.1091, 0.8272, 0.2182], ["N", "2i", 0.2875, 0.9416, 0.9364], ["H", "2i", 0.0048, 0.927, 0.2264], ["H", "2i", 0.0416, 0.2149, 0.1026], ["H", "2i", 0.2218, 0.4769, 0.658], ["H", "2i", 0.2457, 0.6717, 0.5924], ["H", "2i", 0.2573, 0.0702, 0.8759], ["H", "2i", 0.4439, 0.8707, 0.5368], ["H", "2i", 0.4838, 0.1976, 0.6192]], "relaxed_in": "r²SCAN", "starting_structure": "a calculated one from the Materials Project"}, "values": {"r²SCAN_gap_without_the_coupling_eV": 5.63, "r²SCAN_gap_with_the_coupling_eV": 5.63, "valence_top_at": "zone-boundary point k = (0.5, 0.5, 0)", "conduction_bottom_at": "Γ", "valence_spin_splitting_meV": 0, "valence_spin_splitting_coefficient_α_eV_Å": 0, "conduction_spin_splitting_meV": 0, "conduction_spin_splitting_coefficient_α_eV_Å": 0}, "ground_state": {"method": "r²SCAN", "program": "dft", "energy_above_hull_meV_per_atom": 62, "magnetic_order": "none"}, "notes_on_the_results": {"notes": ["Without the coupling, neither edge is a threefold level that lies clear of the other bands, so no split-off energy is given."]}, "run_times": {"this_property": ["r²SCAN+SOC single point with band energies (48 atoms, 3×3×3 k-mesh, with a search for the band edges over many further k-points): 32 s on 16 vCPUs (AMD EPYC)."]}}